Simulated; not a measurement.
{"material": "amorphous Ti₀.₉Sn₀.₁O₂ on GaN", "family": "amorphous insulators on GaN and silicon carbide", "design": {"channel": "GaN", "host": "Ti", "guest": "Sn", "share": 0.1, "nitrogen": 0}, "what": "one periodic stack of amorphous Ti₀.₉Sn₀.₁O₂ and GaN(0001), with two interfaces", "formula": "Ga120Sn4Ti33H18N120O83", "method": "Quenched from the melt with the learned potential PET-MAD, and partly relaxed in r²SCAN with the channel's inner planes held. The barriers use this stack's line-up, HSE06 edges for the channel, and dielectric-dependent PBE0 edges for the vibrating glass. The channel is two mirrored halves, whose backs are capped with hydrogen and face each other across a gap.", "check_against_measurements": {"summary": "Barriers for holes were compared with 18 photoemission values from three groups, mostly of simple oxides on GaN. A change of insulator within one group's values was 0.63 eV off, against 1.03 eV for predicting no change, but among the metal oxides alone it was hardly better than predicting no change. Barriers for electrons failed the same check (1.6 eV off, no better than no change), and oxynitrides, the interface's own dipole and the other properties are unchecked.", "properties": {"barrier for holes": {"bar": "missed, with an error in a change of 0.63 eV, where 0.5 was allowed and predicting no change gives 1.03", "least_change_taken_as_resolved": "0.65 eV"}}, "failed": {"barrier for electrons": "an error in a change of 1.63 eV, against a bar of 0.50 and 1.60 for predicting no change"}}, "known_limit": "Against 12 measured cases on GaN and SiC, ten of this method's conduction edges were within about 0.8 eV, as often high as low. MgO's was about 3 eV too low, and that of an oxide of Al and Ti 1.5 eV too high. So a change in the barrier for electrons between insulators was no better than predicting none.", "caveats": ["By our own rule, a cell is partly crystallised if its cations' strongest Bragg peak is over half a perfect crystal's. Glassy ones have 0.15 to 0.4 of it, and some lie between.", "The hybrid's gaps of these glasses can miss those of real films by about 2 eV either way. Silica's is 9.9 eV against a measured 8.9 (Afanas'ev and Stesmans, 2000), and MgO's barriers on GaN are 2.3 eV for holes and 0.1 for electrons, against a measured 1.2 and 2.8 (Supardan and colleagues, 2019)."], "against_photoemission": "This very pair wasn't compared. In the check's TiO₂ on GaN, the insulator's conduction edge over the channel's valence edge is 0.53 eV above one group's measured value, and the barrier for holes is 0.34 eV above one group's measured value. This design may miss by another amount.", "quench_ps": 14.1, "partly_crystallised": false, "strongest_bragg_peak_of_the_cations": 0.236, "barriers_ev": {"electrons": 0.51, "holes": 1.027}, "r2scan_gap_at_one_k_point_ev": 2.4, "largest_force_left_ev_angstrom": 0.203, "structure_from_learned_potential": {"lattice_angstrom": [[9.567, 5.524, 0.0], [-9.567, 5.524, 0.0], [0.0, 0.0, 45.776]], "sites_fractional": [["Ga", 0.9983, 0.5015, 0.6111], ["Ga", 0.1727, 0.8384, 0.6147], ["Ga", 0.007, 0.003, 0.6161], ["Ga", 0.1653, 0.3355, 0.6132], ["Ga", 0.3357, 0.6703, 0.6115], ["Ga", 0.3371, 0.1671, 0.6098], ["Ga", 0.4993, 0.4976, 0.6122], ["Ga", 0.6624, 0.8248, 0.6138], ["Ga", 0.5034, 0.0046, 0.6107], ["Ga", 0.6662, 0.3329, 0.6134], ["Ga", 0.8318, 0.6647, 0.6133], ["Ga", 0.833, 0.1666, 0.6142], ["N", 0.1663, 0.6695, 0.5991], ["N", 0.3342, 0.999, 0.5972], ["N", 0.1681, 0.1697, 0.5992], ["N", 0.333, 0.5015, 0.5993], ["N", 0.5041, 0.8364, 0.5981], ["N", 0.5029, 0.334, 0.5976], ["N", 0.6667, 0.6632, 0.598], ["N", 0.8347, 0.9974, 0.6022], ["N", 0.671, 0.17, 0.5986], ["N", 0.8309, 0.4991, 0.5983], ["N", 0.0022, 0.834, 0.6009], ["N", 0.9972, 0.3321, 0.5983], ["Ga", 0.1665, 0.6676, 0.5564], ["Ga", 0.333, 0.999, 0.5554], ["Ga", 0.1661, 0.1669, 0.5565], ["Ga", 0.3332, 0.4999, 0.5564], ["Ga", 0.5011, 0.8338, 0.5559], ["Ga", 0.5012, 0.3339, 0.5557], ["Ga", 0.6668, 0.6662, 0.5561], ["Ga", 0.8337, 0.9995, 0.5577], ["Ga", 0.6679, 0.1678, 0.5562], ["Ga", 0.8324, 0.4997, 0.5562], ["Ga", 0.0005, 0.8335, 0.5574], ["Ga", 0.9992, 0.3327, 0.5562], ["N", 0.0, 0.5, 0.5422], ["N", 0.1667, 0.8333, 0.5422], ["N", 0.0, 0.0, 0.5422], ["N", 0.1667, 0.3333, 0.5422], ["N", 0.3333, 0.6667, 0.5422], ["N", 0.3333, 0.1667, 0.5422], ["N", 0.5, 0.5, 0.5422], ["N", 0.6667, 0.8333, 0.5422], ["N", 0.5, 0.0, 0.5422], ["N", 0.6667, 0.3333, 0.5422], ["N", 0.8333, 0.6667, 0.5422], ["N", 0.8333, 0.1667, 0.5422], ["Ga", 0.0, 0.5, 0.4995], ["Ga", 0.1667, 0.8333, 0.4995], ["Ga", 0.0, 0.0, 0.4995], ["Ga", 0.1667, 0.3333, 0.4995], ["Ga", 0.3333, 0.6667, 0.4995], ["Ga", 0.3333, 0.1667, 0.4995], ["Ga", 0.5, 0.5, 0.4995], ["Ga", 0.6667, 0.8333, 0.4995], ["Ga", 0.5, 0.0, 0.4995], ["Ga", 0.6667, 0.3333, 0.4995], ["Ga", 0.8333, 0.6667, 0.4995], ["Ga", 0.8333, 0.1667, 0.4995], ["N", 0.1667, 0.6667, 0.4855], ["N", 0.3333, 1.0, 0.4855], ["N", 0.1667, 0.1667, 0.4855], ["N", 0.3333, 0.5, 0.4855], ["N", 0.5, 0.8333, 0.4855], ["N", 0.5, 0.3333, 0.4855], ["N", 0.6667, 0.6667, 0.4855], ["N", 0.8333, 1.0, 0.4855], ["N", 0.6667, 0.1667, 0.4855], ["N", 0.8333, 0.5, 0.4855], ["N", 0.0, 0.8333, 0.4855], ["N", 1.0, 0.3333, 0.4855], ["Ga", 0.1667, 0.6667, 0.4427], ["Ga", 0.3333, 1.0, 0.4427], ["Ga", 0.1667, 0.1667, 0.4427], ["Ga", 0.3333, 0.5, 0.4427], ["Ga", 0.5, 0.8333, 0.4427], ["Ga", 0.5, 0.3333, 0.4427], ["Ga", 0.6667, 0.6667, 0.4427], ["Ga", 0.8333, 1.0, 0.4427], ["Ga", 0.6667, 0.1667, 0.4427], ["Ga", 0.8333, 0.5, 0.4427], ["Ga", 0.0, 0.8333, 0.4427], ["Ga", 1.0, 0.3333, 0.4427], ["N", 0.0, 0.5, 0.4287], ["N", 0.1667, 0.8333, 0.4287], ["N", 0.0, 0.0, 0.4287], ["N", 0.1667, 0.3333, 0.4287], ["N", 0.3333, 0.6667, 0.4287], ["N", 0.3333, 0.1667, 0.4287], ["N", 0.5, 0.5, 0.4287], ["N", 0.6667, 0.8333, 0.4287], ["N", 0.5, 0.0, 0.4287], ["N", 0.6667, 0.3333, 0.4287], ["N", 0.8333, 0.6667, 0.4287], ["N", 0.8333, 0.1667, 0.4287], ["Ga", 0.0, 0.5, 0.386], ["Ga", 0.1667, 0.8333, 0.386], ["Ga", 0.0, 0.0, 0.386], ["Ga", 0.1667, 0.3333, 0.386], ["Ga", 0.3333, 0.6667, 0.386], ["Ga", 0.3333, 0.1667, 0.386], ["Ga", 0.5, 0.5, 0.386], ["Ga", 0.6667, 0.8333, 0.386], ["Ga", 0.5, 0.0, 0.386], ["Ga", 0.6667, 0.3333, 0.386], ["Ga", 0.8333, 0.6667, 0.386], ["Ga", 0.8333, 0.1667, 0.386], ["N", 0.1667, 0.6667, 0.372], ["N", 0.3333, 1.0, 0.372], ["N", 0.1667, 0.1667, 0.372], ["N", 0.3333, 0.5, 0.372], ["N", 0.5, 0.8333, 0.372], ["N", 0.5, 0.3333, 0.372], ["N", 0.6667, 0.6667, 0.372], ["N", 0.8333, 1.0, 0.372], ["N", 0.6667, 0.1667, 0.372], ["N", 0.8333, 0.5, 0.372], ["N", 0.0, 0.8333, 0.372], ["N", 1.0, 0.3333, 0.372], ["H", 0.3333, 1.0, 0.3497], ["H", 0.1667, 0.1667, 0.3497], ["H", 0.3333, 0.5, 0.3497], ["H", 0.5, 0.8333, 0.3497], ["H", 0.6667, 0.6667, 0.3497], ["H", 0.6667, 0.1667, 0.3497], ["H", 0.8333, 0.5, 0.3497], ["H", 0.0, 0.8333, 0.3497], ["H", 1.0, 0.3333, 0.3497], ["Ga", 0.9965, 0.5014, 0.0019], ["Ga", 0.165, 0.84, 0.9992], ["Ga", 0.9979, 0.0036, 1.0], ["Ga", 0.1624, 0.3391, 0.998], ["Ga", 0.3332, 0.6686, 1.0], ["Ga", 0.3339, 0.1712, 0.9989], ["Ga", 0.4967, 0.5028, 0.998], ["Ga", 0.6645, 0.8363, 0.0023], ["Ga", 0.4954, 0.0015, 0.001], ["Ga", 0.6607, 0.3336, 0.003], ["Ga", 0.8312, 0.6733, 0.0033], ["Ga", 0.8285, 0.1684, 0.9993], ["N", 0.1662, 0.6708, 0.0128], ["N", 0.3293, 0.0028, 0.0146], ["N", 0.1662, 0.1727, 0.0124], ["N", 0.3312, 0.5019, 0.0138], ["N", 0.4966, 0.8349, 0.0143], ["N", 0.4968, 0.34, 0.0145], ["N", 0.6615, 0.6675, 0.0149], ["N", 0.8303, 0.0035, 0.0144], ["N", 0.6628, 0.1675, 0.0149], ["N", 0.8316, 0.504, 0.0149], ["N", 0.9996, 0.8375, 0.0149], ["N", 0.9943, 0.3341, 0.0143], ["Ga", 0.1673, 0.6679, 0.0562], ["Ga", 0.3326, 0.0006, 0.0566], ["Ga", 0.1672, 0.168, 0.0556], ["Ga", 0.3332, 0.4997, 0.0561], ["Ga", 0.4992, 0.8334, 0.0569], ["Ga", 0.4989, 0.3344, 0.0567], ["Ga", 0.6649, 0.6657, 0.0571], ["Ga", 0.8335, 0.0009, 0.0567], ["Ga", 0.6666, 0.1663, 0.057], ["Ga", 0.8334, 0.5004, 0.0573], ["Ga", 0.0009, 0.8345, 0.057], ["Ga", 0.9995, 0.3327, 0.0565], ["N", 0.0, 0.5, 0.0707], ["N", 0.1667, 0.8333, 0.0707], ["N", 0.0, 0.0, 0.0707], ["N", 0.1667, 0.3333, 0.0707], ["N", 0.3333, 0.6667, 0.0707], ["N", 0.3333, 0.1667, 0.0707], ["N", 0.5, 0.5, 0.0707], ["N", 0.6667, 0.8333, 0.0707], ["N", 0.5, 0.0, 0.0707], ["N", 0.6667, 0.3333, 0.0707], ["N", 0.8333, 0.6667, 0.0707], ["N", 0.8333, 0.1667, 0.0707], ["Ga", 0.0, 0.5, 0.1135], ["Ga", 0.1667, 0.8333, 0.1135], ["Ga", 0.0, 0.0, 0.1135], ["Ga", 0.1667, 0.3333, 0.1135], ["Ga", 0.3333, 0.6667, 0.1135], ["Ga", 0.3333, 0.1667, 0.1135], ["Ga", 0.5, 0.5, 0.1135], ["Ga", 0.6667, 0.8333, 0.1135], ["Ga", 0.5, 0.0, 0.1135], ["Ga", 0.6667, 0.3333, 0.1135], ["Ga", 0.8333, 0.6667, 0.1135], ["Ga", 0.8333, 0.1667, 0.1135], ["N", 0.1667, 0.6667, 0.1275], ["N", 0.3333, 1.0, 0.1275], ["N", 0.1667, 0.1667, 0.1275], ["N", 0.3333, 0.5, 0.1275], ["N", 0.5, 0.8333, 0.1275], ["N", 0.5, 0.3333, 0.1275], ["N", 0.6667, 0.6667, 0.1275], ["N", 0.8333, 1.0, 0.1275], ["N", 0.6667, 0.1667, 0.1275], ["N", 0.8333, 0.5, 0.1275], ["N", 0.0, 0.8333, 0.1275], ["N", 1.0, 0.3333, 0.1275], ["Ga", 0.1667, 0.6667, 0.1702], ["Ga", 0.3333, 1.0, 0.1702], ["Ga", 0.1667, 0.1667, 0.1702], ["Ga", 0.3333, 0.5, 0.1702], ["Ga", 0.5, 0.8333, 0.1702], ["Ga", 0.5, 0.3333, 0.1702], ["Ga", 0.6667, 0.6667, 0.1702], ["Ga", 0.8333, 1.0, 0.1702], ["Ga", 0.6667, 0.1667, 0.1702], ["Ga", 0.8333, 0.5, 0.1702], ["Ga", 0.0, 0.8333, 0.1702], ["Ga", 1.0, 0.3333, 0.1702], ["N", 0.0, 0.5, 0.1842], ["N", 0.1667, 0.8333, 0.1842], ["N", 0.0, 0.0, 0.1842], ["N", 0.1667, 0.3333, 0.1842], ["N", 0.3333, 0.6667, 0.1842], ["N", 0.3333, 0.1667, 0.1842], ["N", 0.5, 0.5, 0.1842], ["N", 0.6667, 0.8333, 0.1842], ["N", 0.5, 0.0, 0.1842], ["N", 0.6667, 0.3333, 0.1842], ["N", 0.8333, 0.6667, 0.1842], ["N", 0.8333, 0.1667, 0.1842], ["Ga", 0.0, 0.5, 0.2269], ["Ga", 0.1667, 0.8333, 0.2269], ["Ga", 0.0, 0.0, 0.2269], ["Ga", 0.1667, 0.3333, 0.2269], ["Ga", 0.3333, 0.6667, 0.2269], ["Ga", 0.3333, 0.1667, 0.2269], ["Ga", 0.5, 0.5, 0.2269], ["Ga", 0.6667, 0.8333, 0.2269], ["Ga", 0.5, 0.0, 0.2269], ["Ga", 0.6667, 0.3333, 0.2269], ["Ga", 0.8333, 0.6667, 0.2269], ["Ga", 0.8333, 0.1667, 0.2269], ["N", 0.1667, 0.6667, 0.2409], ["N", 0.3333, 1.0, 0.2409], ["N", 0.1667, 0.1667, 0.2409], ["N", 0.3333, 0.5, 0.2409], ["N", 0.5, 0.8333, 0.2409], ["N", 0.5, 0.3333, 0.2409], ["N", 0.6667, 0.6667, 0.2409], ["N", 0.8333, 1.0, 0.2409], ["N", 0.6667, 0.1667, 0.2409], ["N", 0.8333, 0.5, 0.2409], ["N", 0.0, 0.8333, 0.2409], ["N", 1.0, 0.3333, 0.2409], ["H", 0.3333, 1.0, 0.2632], ["H", 0.1667, 0.1667, 0.2632], ["H", 0.3333, 0.5, 0.2632], ["H", 0.5, 0.8333, 0.2632], ["H", 0.6667, 0.6667, 0.2632], ["H", 0.6667, 0.1667, 0.2632], ["H", 0.8333, 0.5, 0.2632], ["H", 0.0, 0.8333, 0.2632], ["H", 1.0, 0.3333, 0.2632], ["O", 0.8113, 0.6357, 0.653], ["O", 0.6507, 0.9336, 0.7652], ["O", 0.0181, 0.2541, 0.8518], ["O", 0.1439, 0.8958, 0.7712], ["O", 0.4659, 0.7426, 0.9017], ["O", 0.5811, 0.8225, 0.8421], ["Ti", 0.5859, 0.6316, 0.6797], ["O", 0.9713, 0.8204, 0.911], ["O", 0.9718, 0.9829, 0.8099], ["O", 0.9804, 0.994, 0.961], ["Ti", 0.2942, 0.6862, 0.8803], ["O", 0.9288, 0.3176, 0.908], ["Ti", 0.6901, 0.5363, 0.7882], ["O", 0.2687, 0.7476, 0.7053], ["O", 0.0937, 0.6356, 0.7481], ["Ti", 0.9672, 0.1502, 0.8169], ["Ti", 0.9956, 0.3623, 0.6708], ["O", 0.6182, 0.7529, 0.651], ["Ti", 0.4751, 0.1252, 0.9389], ["Ti", 0.5238, 0.2508, 0.744], ["Ti", 0.4689, 0.3127, 0.6757], ["O", 0.3188, 0.6166, 0.8492], ["O", 0.3648, 0.1629, 0.7656], ["O", 0.6836, 0.7718, 0.7081], ["O", 0.7816, 0.9752, 0.9159], ["O", 0.6538, 0.322, 0.6546], ["O", 0.463, 0.952, 0.8044], ["O", 0.535, 0.2035, 0.7048], ["O", 0.7646, 0.0938, 0.723], ["Ti", 0.2939, 0.5886, 0.7196], ["O", 0.0783, 0.5873, 0.8628], ["O", 0.1447, 0.3691, 0.9599], ["O", 0.0075, 0.75, 0.8258], ["O", 0.6104, 0.6262, 0.8055], ["O", 0.5439, 0.1441, 0.8459], ["O", 0.6744, 0.0321, 0.8741], ["Ti", 0.6798, 0.8751, 0.8816], ["Ti", 0.5347, 0.9694, 0.8436], ["Ti", 0.5062, 0.6823, 0.9396], ["O", 0.5393, 0.9401, 0.697], ["O", 0.3151, 0.2066, 0.8636], ["O", 0.9061, 0.5924, 0.7093], ["Ti", 0.3309, 0.0102, 0.786], ["O", 0.4855, 0.0006, 0.9615], ["Ti", 0.3244, 0.0467, 0.8616], ["O", 0.1603, 0.8623, 0.9594], ["O", 0.0595, 0.0202, 0.6553], ["O", 0.4768, 0.4582, 0.6518], ["Ti", 0.7784, 0.1494, 0.9221], ["Ti", 0.1881, 0.8139, 0.7336], ["O", 0.4082, 0.5683, 0.6962], ["Ti", 0.9875, 0.8423, 0.7936], ["O", 0.6263, 0.4831, 0.6943], ["Ti", 0.4797, 0.6395, 0.8275], ["O", 0.1547, 0.9102, 0.8744], ["O", 0.842, 0.7036, 0.7753], ["Ti", 0.166, 0.865, 0.921], ["Sn", 0.8374, 0.8452, 0.9379], ["O", 0.2237, 0.8848, 0.6548], ["O", 0.5107, 0.5431, 0.8621], ["Ti", 0.4656, 0.8312, 0.7742], ["Ti", 0.2051, 0.0444, 0.6759], ["O", 0.6532, 0.8152, 0.9615], ["Ti", 0.6654, 0.5533, 0.8858], ["Ti", 0.4246, 0.366, 0.8432], ["Ti", 0.9795, 0.5551, 0.8284], ["O", 0.8394, 0.904, 0.8638], ["Ti", 0.6707, 0.3314, 0.8408], ["O", 0.8198, 0.6694, 0.9623], ["O", 0.3376, 0.4313, 0.8184], ["O", 0.3387, 0.0249, 0.9103], ["O", 0.1807, 0.7088, 0.9153], ["O", 0.3746, 0.8845, 0.8636], ["O", 0.6078, 0.1718, 0.7637], ["O", 0.1676, 0.9306, 0.7089], ["O", 0.7673, 0.5074, 0.9118], ["O", 0.5141, 0.0182, 0.6508], ["O", 0.8312, 0.1827, 0.6557], ["Sn", 0.9578, 0.8202, 0.8649], ["O", 0.2769, 0.0223, 0.8228], ["O", 0.0871, 0.5181, 0.8056], ["O", 0.4893, 0.5323, 0.9576], ["O", 0.6377, 0.183, 0.9171], ["O", 0.193, 0.4928, 0.8977], ["O", 0.3838, 0.1909, 0.9607], ["O", 0.1248, 0.3427, 0.6518], ["O", 0.4541, 0.742, 0.7384], ["O", 0.6716, 0.3529, 0.963], ["O", 0.6125, 0.4304, 0.7557], ["O", 0.341, 0.7109, 0.6505], ["Ti", 0.6351, 0.89, 0.7231], ["O", 0.9866, 0.5205, 0.9602], ["Ti", 0.7948, 0.5032, 0.6784], ["Ti", 0.2132, 0.4624, 0.7919], ["O", 0.3611, 0.1615, 0.6495], ["O", 0.5867, 0.3696, 0.8707], ["O", 0.9732, 0.4931, 0.6514], ["O", 0.7995, 0.6281, 0.8604], ["O", 0.8295, 0.3449, 0.6963], ["Ti", 0.0156, 0.3889, 0.8738], ["Sn", 0.6638, 0.1506, 0.682], ["Sn", 0.149, 0.5232, 0.9383], ["O", 0.3103, 0.2238, 0.6965], ["O", 0.2497, 0.4841, 0.7538], ["O", 0.3874, 0.6691, 0.7955], ["O", 0.5421, 0.3563, 0.8161], ["O", 0.34, 0.6668, 0.9583], ["O", 0.8111, 0.1665, 0.9598], ["Ti", 0.8121, 0.5061, 0.9477], ["O", 0.8137, 0.1388, 0.8008], ["O", 0.7954, 0.4761, 0.8101], ["O", 0.8849, 0.3435, 0.7557], ["O", 0.3565, 0.8998, 0.7552], ["Ti", 0.9628, 0.4794, 0.7278], ["Ti", 0.3653, 0.8517, 0.671], ["Ti", 0.7649, 0.1586, 0.7616], ["O", 0.6717, 0.703, 0.9104], ["O", 0.0969, 0.4589, 0.7053], ["O", 0.856, 0.3782, 0.8515], ["O", 0.096, 0.2724, 0.7927]]}, "structure_after_r2scan": {"lattice_angstrom": [[9.567, 5.524, 0.0], [-9.567, 5.524, 0.0], [0.0, 0.0, 45.776]], "sites_fractional": [["Ga", 0.997, 0.4976, 0.6116], ["Ga", 0.1688, 0.8326, 0.6127], ["Ga", 0.0067, 0.9998, 0.6159], ["Ga", 0.1647, 0.3323, 0.6126], ["Ga", 0.3341, 0.6666, 0.6115], ["Ga", 0.3371, 0.1638, 0.6102], ["Ga", 0.4993, 0.4941, 0.612], ["Ga", 0.6627, 0.823, 0.6134], ["Ga", 0.5001, 0.9981, 0.6118], ["Ga", 0.6655, 0.329, 0.613], ["Ga", 0.8286, 0.6612, 0.6141], ["Ga", 0.8337, 0.1639, 0.6135], ["N", 0.1643, 0.6641, 0.5987], ["N", 0.3339, 0.9961, 0.5973], ["N", 0.1686, 0.1667, 0.5993], ["N", 0.3331, 0.4986, 0.5994], ["N", 0.5024, 0.8326, 0.5983], ["N", 0.5021, 0.3299, 0.5975], ["N", 0.6656, 0.6603, 0.5979], ["N", 0.8352, 0.995, 0.6017], ["N", 0.6678, 0.164, 0.599], ["N", 0.8302, 0.497, 0.5989], ["N", 0.9985, 0.8297, 0.6007], ["N", 0.9971, 0.3303, 0.5981], ["Ga", 0.1662, 0.6666, 0.5561], ["Ga", 0.3336, 0.9993, 0.5555], ["Ga", 0.1664, 0.1665, 0.5565], ["Ga", 0.3333, 0.4997, 0.5564], ["Ga", 0.5009, 0.8337, 0.5561], ["Ga", 0.5009, 0.3333, 0.5556], ["Ga", 0.6669, 0.6659, 0.5561], ["Ga", 0.8339, 0.9992, 0.5575], ["Ga", 0.667, 0.1667, 0.5563], ["Ga", 0.8325, 0.4999, 0.5564], ["Ga", 0.9994, 0.8328, 0.5572], ["Ga", 0.9993, 0.3329, 0.556], ["N", 0.0, 0.5, 0.5422], ["N", 0.1667, 0.8333, 0.5422], ["N", 0.0, 0.0, 0.5422], ["N", 0.1667, 0.3333, 0.5422], ["N", 0.3333, 0.6667, 0.5422], ["N", 0.3333, 0.1667, 0.5422], ["N", 0.5, 0.5, 0.5422], ["N", 0.6667, 0.8333, 0.5422], ["N", 0.5, 0.0, 0.5422], ["N", 0.6667, 0.3333, 0.5422], ["N", 0.8333, 0.6667, 0.5422], ["N", 0.8333, 0.1667, 0.5422], ["Ga", 0.0, 0.5, 0.4995], ["Ga", 0.1667, 0.8333, 0.4995], ["Ga", 0.0, 0.0, 0.4995], ["Ga", 0.1667, 0.3333, 0.4995], ["Ga", 0.3333, 0.6667, 0.4995], ["Ga", 0.3333, 0.1667, 0.4995], ["Ga", 0.5, 0.5, 0.4995], ["Ga", 0.6667, 0.8333, 0.4995], ["Ga", 0.5, 0.0, 0.4995], ["Ga", 0.6667, 0.3333, 0.4995], ["Ga", 0.8333, 0.6667, 0.4995], ["Ga", 0.8333, 0.1667, 0.4995], ["N", 0.1667, 0.6667, 0.4855], ["N", 0.3333, 1.0, 0.4855], ["N", 0.1667, 0.1667, 0.4855], ["N", 0.3333, 0.5, 0.4855], ["N", 0.5, 0.8333, 0.4855], ["N", 0.5, 0.3333, 0.4855], ["N", 0.6667, 0.6667, 0.4855], ["N", 0.8333, 1.0, 0.4855], ["N", 0.6667, 0.1667, 0.4855], ["N", 0.8333, 0.5, 0.4855], ["N", 0.0, 0.8333, 0.4855], ["N", 1.0, 0.3333, 0.4855], ["Ga", 0.1667, 0.6667, 0.4427], ["Ga", 0.3333, 1.0, 0.4427], ["Ga", 0.1667, 0.1667, 0.4427], ["Ga", 0.3333, 0.5, 0.4427], ["Ga", 0.5, 0.8333, 0.4427], ["Ga", 0.5, 0.3333, 0.4427], ["Ga", 0.6667, 0.6667, 0.4427], ["Ga", 0.8333, 1.0, 0.4427], ["Ga", 0.6667, 0.1667, 0.4427], ["Ga", 0.8333, 0.5, 0.4427], ["Ga", 0.0, 0.8333, 0.4427], ["Ga", 1.0, 0.3333, 0.4427], ["N", 0.0, 0.5, 0.4287], ["N", 0.1667, 0.8333, 0.4287], ["N", 0.0, 0.0, 0.4287], ["N", 0.1667, 0.3333, 0.4287], ["N", 0.3333, 0.6667, 0.4287], ["N", 0.3333, 0.1667, 0.4287], ["N", 0.5, 0.5, 0.4287], ["N", 0.6667, 0.8333, 0.4287], ["N", 0.5, 0.0, 0.4287], ["N", 0.6667, 0.3333, 0.4287], ["N", 0.8333, 0.6667, 0.4287], ["N", 0.8333, 0.1667, 0.4287], ["Ga", 0.0, 0.5, 0.386], ["Ga", 0.1667, 0.8333, 0.386], ["Ga", 0.0, 0.0, 0.386], ["Ga", 0.1667, 0.3333, 0.386], ["Ga", 0.3333, 0.6667, 0.386], ["Ga", 0.3333, 0.1667, 0.386], ["Ga", 0.5, 0.5, 0.386], ["Ga", 0.6667, 0.8333, 0.386], ["Ga", 0.5, 0.0, 0.386], ["Ga", 0.6667, 0.3333, 0.386], ["Ga", 0.8333, 0.6667, 0.386], ["Ga", 0.8333, 0.1667, 0.386], ["N", 0.1667, 0.6667, 0.372], ["N", 0.3333, 1.0, 0.372], ["N", 0.1667, 0.1667, 0.372], ["N", 0.3333, 0.5, 0.372], ["N", 0.5, 0.8333, 0.372], ["N", 0.5, 0.3333, 0.372], ["N", 0.6667, 0.6667, 0.372], ["N", 0.8333, 1.0, 0.372], ["N", 0.6667, 0.1667, 0.372], ["N", 0.8333, 0.5, 0.372], ["N", 0.0, 0.8333, 0.372], ["N", 1.0, 0.3333, 0.372], ["H", 0.3333, 1.0, 0.3497], ["H", 0.1667, 0.1667, 0.3497], ["H", 0.3333, 0.5, 0.3497], ["H", 0.5, 0.8333, 0.3497], ["H", 0.6667, 0.6667, 0.3497], ["H", 0.6667, 0.1667, 0.3497], ["H", 0.8333, 0.5, 0.3497], ["H", 0.0, 0.8333, 0.3497], ["H", 1.0, 0.3333, 0.3497], ["Ga", 0.0003, 0.5013, 0.0019], ["Ga", 0.1674, 0.8393, 0.9985], ["Ga", 0.0012, 0.0048, 0.0003], ["Ga", 0.1656, 0.3386, 0.9984], ["Ga", 0.3364, 0.6687, 0.0001], ["Ga", 0.3376, 0.1706, 0.9983], ["Ga", 0.4993, 0.5024, 0.9983], ["Ga", 0.6673, 0.8357, 0.0022], ["Ga", 0.4983, 0.0012, 0.0008], ["Ga", 0.6644, 0.3358, 0.0019], ["Ga", 0.8343, 0.6734, 0.0029], ["Ga", 0.8315, 0.1692, 0.0004], ["N", 0.1693, 0.6712, 0.0128], ["N", 0.3319, 0.002, 0.0141], ["N", 0.1704, 0.173, 0.0124], ["N", 0.3343, 0.5022, 0.0139], ["N", 0.4999, 0.8349, 0.0143], ["N", 0.4997, 0.3392, 0.0141], ["N", 0.6649, 0.6671, 0.0147], ["N", 0.8325, 0.0032, 0.0146], ["N", 0.6646, 0.1689, 0.0146], ["N", 0.8353, 0.5048, 0.0146], ["N", 0.0029, 0.8379, 0.0146], ["N", 0.9982, 0.3347, 0.0146], ["Ga", 0.1677, 0.6682, 0.0562], ["Ga", 0.3329, 0.0005, 0.0564], ["Ga", 0.168, 0.1682, 0.0556], ["Ga", 0.3336, 0.4998, 0.0562], ["Ga", 0.4997, 0.8335, 0.0569], ["Ga", 0.4992, 0.3343, 0.0565], ["Ga", 0.6654, 0.6657, 0.0571], ["Ga", 0.8335, 0.0007, 0.0569], ["Ga", 0.6665, 0.1667, 0.0569], ["Ga", 0.8336, 0.5004, 0.0572], ["Ga", 0.0013, 0.8345, 0.0569], ["Ga", 0.0001, 0.3331, 0.0568], ["N", 0.0, 0.5, 0.0707], ["N", 0.1667, 0.8333, 0.0707], ["N", 0.0, 0.0, 0.0707], ["N", 0.1667, 0.3333, 0.0707], ["N", 0.3333, 0.6667, 0.0707], ["N", 0.3333, 0.1667, 0.0707], ["N", 0.5, 0.5, 0.0707], ["N", 0.6667, 0.8333, 0.0707], ["N", 0.5, 0.0, 0.0707], ["N", 0.6667, 0.3333, 0.0707], ["N", 0.8333, 0.6667, 0.0707], ["N", 0.8333, 0.1667, 0.0707], ["Ga", 0.0, 0.5, 0.1135], ["Ga", 0.1667, 0.8333, 0.1135], ["Ga", 0.0, 0.0, 0.1135], ["Ga", 0.1667, 0.3333, 0.1135], ["Ga", 0.3333, 0.6667, 0.1135], ["Ga", 0.3333, 0.1667, 0.1135], ["Ga", 0.5, 0.5, 0.1135], ["Ga", 0.6667, 0.8333, 0.1135], ["Ga", 0.5, 0.0, 0.1135], ["Ga", 0.6667, 0.3333, 0.1135], ["Ga", 0.8333, 0.6667, 0.1135], ["Ga", 0.8333, 0.1667, 0.1135], ["N", 0.1667, 0.6667, 0.1275], ["N", 0.3333, 1.0, 0.1275], ["N", 0.1667, 0.1667, 0.1275], ["N", 0.3333, 0.5, 0.1275], ["N", 0.5, 0.8333, 0.1275], ["N", 0.5, 0.3333, 0.1275], ["N", 0.6667, 0.6667, 0.1275], ["N", 0.8333, 1.0, 0.1275], ["N", 0.6667, 0.1667, 0.1275], ["N", 0.8333, 0.5, 0.1275], ["N", 0.0, 0.8333, 0.1275], ["N", 1.0, 0.3333, 0.1275], ["Ga", 0.1667, 0.6667, 0.1702], ["Ga", 0.3333, 1.0, 0.1702], ["Ga", 0.1667, 0.1667, 0.1702], ["Ga", 0.3333, 0.5, 0.1702], ["Ga", 0.5, 0.8333, 0.1702], ["Ga", 0.5, 0.3333, 0.1702], ["Ga", 0.6667, 0.6667, 0.1702], ["Ga", 0.8333, 1.0, 0.1702], ["Ga", 0.6667, 0.1667, 0.1702], ["Ga", 0.8333, 0.5, 0.1702], ["Ga", 0.0, 0.8333, 0.1702], ["Ga", 1.0, 0.3333, 0.1702], ["N", 0.0, 0.5, 0.1842], ["N", 0.1667, 0.8333, 0.1842], ["N", 0.0, 0.0, 0.1842], ["N", 0.1667, 0.3333, 0.1842], ["N", 0.3333, 0.6667, 0.1842], ["N", 0.3333, 0.1667, 0.1842], ["N", 0.5, 0.5, 0.1842], ["N", 0.6667, 0.8333, 0.1842], ["N", 0.5, 0.0, 0.1842], ["N", 0.6667, 0.3333, 0.1842], ["N", 0.8333, 0.6667, 0.1842], ["N", 0.8333, 0.1667, 0.1842], ["Ga", 0.0, 0.5, 0.2269], ["Ga", 0.1667, 0.8333, 0.2269], ["Ga", 0.0, 0.0, 0.2269], ["Ga", 0.1667, 0.3333, 0.2269], ["Ga", 0.3333, 0.6667, 0.2269], ["Ga", 0.3333, 0.1667, 0.2269], ["Ga", 0.5, 0.5, 0.2269], ["Ga", 0.6667, 0.8333, 0.2269], ["Ga", 0.5, 0.0, 0.2269], ["Ga", 0.6667, 0.3333, 0.2269], ["Ga", 0.8333, 0.6667, 0.2269], ["Ga", 0.8333, 0.1667, 0.2269], ["N", 0.1667, 0.6667, 0.2409], ["N", 0.3333, 1.0, 0.2409], ["N", 0.1667, 0.1667, 0.2409], ["N", 0.3333, 0.5, 0.2409], ["N", 0.5, 0.8333, 0.2409], ["N", 0.5, 0.3333, 0.2409], ["N", 0.6667, 0.6667, 0.2409], ["N", 0.8333, 1.0, 0.2409], ["N", 0.6667, 0.1667, 0.2409], ["N", 0.8333, 0.5, 0.2409], ["N", 0.0, 0.8333, 0.2409], ["N", 1.0, 0.3333, 0.2409], ["H", 0.3333, 1.0, 0.2632], ["H", 0.1667, 0.1667, 0.2632], ["H", 0.3333, 0.5, 0.2632], ["H", 0.5, 0.8333, 0.2632], ["H", 0.6667, 0.6667, 0.2632], ["H", 0.6667, 0.1667, 0.2632], ["H", 0.8333, 0.5, 0.2632], ["H", 0.0, 0.8333, 0.2632], ["H", 1.0, 0.3333, 0.2632], ["O", 0.798, 0.6302, 0.6543], ["O", 0.6699, 0.9206, 0.7669], ["O", 0.0557, 0.2402, 0.8533], ["O", 0.1682, 0.9013, 0.7683], ["O", 0.476, 0.7337, 0.902], ["O", 0.6001, 0.8155, 0.8424], ["Ti", 0.6219, 0.6371, 0.6777], ["O", 0.9942, 0.8502, 0.9104], ["O", 0.0109, 0.9506, 0.8222], ["O", 0.9877, 0.9983, 0.9614], ["Ti", 0.3041, 0.6679, 0.8793], ["O", 0.9409, 0.3098, 0.9085], ["Ti", 0.7207, 0.5248, 0.7898], ["O", 0.2887, 0.7356, 0.7062], ["O", 0.1018, 0.6296, 0.7486], ["Ti", 0.0048, 0.1299, 0.8205], ["Ti", 0.0, 0.3561, 0.6713], ["O", 0.6276, 0.7572, 0.651], ["Ti", 0.4769, 0.1137, 0.9381], ["Ti", 0.5716, 0.2431, 0.7438], ["Ti", 0.4723, 0.3118, 0.6768], ["O", 0.3436, 0.6016, 0.8496], ["O", 0.4171, 0.1616, 0.7667], ["O", 0.7143, 0.7648, 0.7067], ["O", 0.7804, 0.9757, 0.9183], ["O", 0.6586, 0.3141, 0.6541], ["O", 0.4848, 0.9442, 0.8028], ["O", 0.5339, 0.1949, 0.7038], ["O", 0.8527, 0.0644, 0.7321], ["Ti", 0.3265, 0.5819, 0.7187], ["O", 0.0987, 0.5605, 0.8622], ["O", 0.1521, 0.3662, 0.9599], ["O", 0.0702, 0.7155, 0.8189], ["O", 0.6336, 0.6135, 0.8051], ["O", 0.5529, 0.1312, 0.8455], ["O", 0.6663, 0.0227, 0.8757], ["Ti", 0.6854, 0.8758, 0.8833], ["Ti", 0.5443, 0.9551, 0.8426], ["Ti", 0.511, 0.6761, 0.94], ["O", 0.61, 0.9724, 0.701], ["O", 0.3497, 0.2017, 0.8629], ["O", 0.9213, 0.5818, 0.708], ["Ti", 0.3557, 0.9999, 0.7856], ["O", 0.4948, 0.9946, 0.9609], ["Ti", 0.34, 0.032, 0.8605], ["O", 0.1678, 0.8542, 0.9581], ["O", 0.0623, 0.0164, 0.6549], ["O", 0.4916, 0.4531, 0.6511], ["Ti", 0.7836, 0.1506, 0.9237], ["Ti", 0.2068, 0.8071, 0.7338], ["O", 0.4361, 0.5599, 0.6951], ["Ti", 0.0313, 0.8229, 0.7965], ["O", 0.6366, 0.4692, 0.6953], ["Ti", 0.5046, 0.6319, 0.8268], ["O", 0.1638, 0.8923, 0.8714], ["O", 0.8761, 0.6973, 0.7793], ["Ti", 0.1727, 0.8548, 0.9198], ["Sn", 0.8483, 0.8499, 0.938], ["O", 0.2099, 0.8666, 0.6524], ["O", 0.5408, 0.5386, 0.8617], ["Ti", 0.4854, 0.815, 0.7727], ["Ti", 0.2112, 0.0466, 0.6756], ["O", 0.6589, 0.8084, 0.9616], ["Ti", 0.7075, 0.5719, 0.8831], ["Ti", 0.4633, 0.362, 0.843], ["Ti", 0.0143, 0.5295, 0.826], ["O", 0.8568, 0.9434, 0.8666], ["Ti", 0.7005, 0.3162, 0.8404], ["O", 0.8346, 0.6755, 0.9616], ["O", 0.3699, 0.4204, 0.818], ["O", 0.3458, 0.0096, 0.9086], ["O", 0.1839, 0.6954, 0.9139], ["O", 0.3812, 0.8656, 0.8614], ["O", 0.6591, 0.1571, 0.7569], ["O", 0.2137, 0.9288, 0.7055], ["O", 0.8086, 0.529, 0.9096], ["O", 0.5044, 0.9978, 0.6527], ["O", 0.8344, 0.1812, 0.6543], ["Sn", 0.9805, 0.8687, 0.8651], ["O", 0.2898, 0.007, 0.8213], ["O", 0.1165, 0.4785, 0.8045], ["O", 0.4958, 0.5262, 0.9575], ["O", 0.6443, 0.1872, 0.9176], ["O", 0.2107, 0.4816, 0.8991], ["O", 0.3895, 0.1816, 0.9602], ["O", 0.1264, 0.3381, 0.6514], ["O", 0.4836, 0.7339, 0.7369], ["O", 0.6823, 0.3655, 0.9621], ["O", 0.6677, 0.4244, 0.7561], ["O", 0.3315, 0.7019, 0.6506], ["Ti", 0.6855, 0.8958, 0.7244], ["O", 0.9949, 0.5186, 0.9602], ["Ti", 0.8041, 0.4959, 0.6789], ["Ti", 0.2425, 0.4315, 0.7902], ["O", 0.3658, 0.1535, 0.6499], ["O", 0.6391, 0.3835, 0.8684], ["O", 0.9705, 0.4852, 0.6521], ["O", 0.8385, 0.6718, 0.8576], ["O", 0.8313, 0.3271, 0.6982], ["Ti", 0.0358, 0.3695, 0.8748], ["Sn", 0.6633, 0.1494, 0.6788], ["Sn", 0.1574, 0.5195, 0.9384], ["O", 0.3039, 0.2217, 0.6948], ["O", 0.2763, 0.4665, 0.7518], ["O", 0.4101, 0.6532, 0.7946], ["O", 0.5742, 0.3471, 0.8149], ["O", 0.3478, 0.6641, 0.9585], ["O", 0.8184, 0.173, 0.961], ["Ti", 0.8275, 0.5135, 0.947], ["O", 0.8543, 0.1181, 0.8033], ["O", 0.8267, 0.4644, 0.8116], ["O", 0.9289, 0.3318, 0.7565], ["O", 0.3728, 0.883, 0.7549], ["Ti", 0.98, 0.4686, 0.729], ["Ti", 0.3422, 0.8384, 0.6709], ["Ti", 0.8189, 0.1437, 0.7635], ["O", 0.695, 0.7083, 0.9087], ["O", 0.1087, 0.4555, 0.7048], ["O", 0.8801, 0.3478, 0.8502], ["O", 0.1312, 0.2363, 0.794]]}, "definitions": "The barrier for holes is the channel's valence edge less the insulator's, and that for electrons is the insulator's conduction edge less the channel's. By our own rule, the glass's valence edge passes over one filled level for every 20 anions, which in oxides usually puts it 0.2 to 0.7 eV under the highest, and with nitrogen can put it further. Its conduction edge passes over up to as many empty levels that are spread over fewer than ten atoms.", "run_times": ["r²SCAN and HSE06 on the channel's crystal (4 atoms): 11 s on 16 vCPUs (Intel Xeon).", "melt, quench and vibrations of the glass with PET-MAD, 6 runs (105 atoms): 926 to 996 s each on 4 vCPUs (Intel Xeon).", "r²SCAN relaxation of the glass in the DFT code, 6 runs (105 atoms): 192 to 433 s each on 16 vCPUs (AMD EPYC).", "levels of the glass in the DFT code, once with HSE06 and twice with dielectric-dependent PBE0, 6 runs (105 atoms): 382 to 717 s each on 16 vCPUs (AMD EPYC, Intel Xeon).", "melt and quench of the insulator on the channel with PET-MAD, 10 runs (288 atoms): 1,511 to 2,549 s each on 16 vCPUs (AMD EPYC).", "r²SCAN relaxation of the stack in the DFT code, 10 runs (378 atoms): 548 to 1,184 s each on 16 vCPUs (Intel Xeon)."]}